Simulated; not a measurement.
{"formula": "Cu2CdSiTe2S2", "space_group": "C2", "property": "lattice thermal conductivity", "of": {"temperature_K": 300}, "method": {"name": "the phonons' Boltzmann equation with three-phonon, four-phonon and isotope scattering, and wave-like tunnelling between branches, on forces from r²SCAN", "program": "The DFT code, phono3py 4.13 and FourPhonon 1.3, with our own scripts for the force constants", "known_error": "In our test of r²SCAN near 300 K on 44 crystals that are bonded in three dimensions, it lay typically 13% above single crystals' measured values and 50% above polycrystals', and one in ten was off by a factor of 2."}, "notes": ["Te and S are ordered here on sites with like surroundings, over which a real sample may mix them at random. The conductivity is the ordered model's. Scattering by disorder is left out, so the disordered alloy's may be several times lower, above all where it mixes unlike masses.", "The conductivity is a mean over directions, for the perfect lattice as it is at 0 K, whether or not that survives to this temperature.", "The force constants were fitted to the forces in 178 randomly displaced supercells, with Born charges found by perturbation theory with r²SCAN.", "The strongest bonds set the cubic forces' share, which says little of a loosely held atom.", "The carriers' medians are weighted by the heat that each mode carries, and that of the free path needn't be the product of the other two. These medians follow whichever modes still carry the heat, so more scattering can raise them.", "Branches are counted from the lowest at each wavevector.", "The phonons' mesh has 1,210 wavevectors, and a listed mode's share of the heat is that of all its equivalent wavevectors together. The modes nearest Γ also stand for the longer waves that the mesh misses, so their shares, and those of the lowest frequencies, depend on the mesh.", "Tunnelling between branches is in the conductivity, and is left out of the shares of the heat and of the medians.", "The grains' walls are taken to scatter every phonon. The values by axis within one grain have the bulk crystal's tunnelling.", "Wavevectors q are in the reciprocal axes of the conventional cell.", "The values leave out spin–orbit coupling.", "The remaining notes are on the crystal's structure and ground state.", "r²SCAN puts Cu's and Ag's filled d levels too high, so such a compound's gap is typically 0.6 to 1.1 eV too narrow, and can close."], "structure": {"cell": {"a": 12.281, "b": 5.805, "c": 5.792, "beta": 115.89}, "sites": [["Cu", "4c", 0.25, 0, 0.3014], ["Cd", "2a", 0, 0.4802, 0], ["Si", "2b", 0, 0.0436, 0.5], ["Te", "4c", 0.1387, 0.7884, 0.8628], ["S", "4c", 0.126, 0.2372, 0.4034]], "relaxed_in": "r²SCAN", "starting_structure": "a calculated one from the Open Quantum Materials Database"}, "values": {"conductivity_W_per_m_K": 3.7, "conductivity_by_axis_W_per_m_K": {"a": 3.6, "b": 3.9, "c": 3.8}, "principal_conductivities_W_per_m_K": [3.5, 3.8, 3.9], "isotopically_pure_conductivity_W_per_m_K": 3.8, "conductivity_in_100_nm_grains_W_per_m_K": 1.7, "conductivity_by_axis_within_one_100_nm_grain_W_per_m_K": {"a": 1.6, "b": 1.8, "c": 1.8}, "frequency_below_which_heat_is_carried_in_100_nm_grains_cm-1": {"50%": 37, "90%": 66}, "percent_of_heat_by_the_lowest_three_branches_in_100_nm_grains": 85, "lattice_thermal_diffusivity_mm2_per_s": 2.3, "isochoric_heat_capacity_MJ_per_m3_K": 1.65, "heat_carriers": {"median_free_path_nm": 130, "median_speed_km_per_s": 2.3, "median_lifetime_ps": 47, "percent_of_heat_capacity_that_carries_half_the_heat": 0.3}, "frequency_below_which_heat_is_carried_cm-1": {"50%": 27, "90%": 50}, "percent_of_heat_by_frequency_cm-1": {"0 to 20": 27, "20 to 30": 28, "30 to 40": 21, "40 to 50": 14, "50 to 60": 4, "60 to 70": 2, "over 70": 4}, "percent_of_heat_by_branch": {"1": 34, "2": 34, "3": 25, "4": 1, "5": 1, "6": 1, "7 to 24": 3}, "modes_that_carry_the_most_heat": [{"branch": 1, "at": "q = (0, 0, 1/11)", "equivalent_wavevectors": 2, "frequency_cm-1": 12, "speed_km_per_s": 2.5, "lifetime_ps": 320, "percent_of_heat": 3.5}, {"branch": 3, "at": "q = (0, 1/11, 0)", "equivalent_wavevectors": 2, "frequency_cm-1": 22, "speed_km_per_s": 4.0, "lifetime_ps": 120, "percent_of_heat": 3.5}, {"branch": 2, "at": "q = (0, 1/11, 0)", "equivalent_wavevectors": 2, "frequency_cm-1": 14, "speed_km_per_s": 2.6, "lifetime_ps": 240, "percent_of_heat": 2.8}, {"branch": 3, "at": "q = (1/5, 0, −1/11)", "equivalent_wavevectors": 2, "frequency_cm-1": 28, "speed_km_per_s": 4.2, "lifetime_ps": 84, "percent_of_heat": 2.8}, {"branch": 3, "at": "q = (1/5, 0, 0)", "equivalent_wavevectors": 2, "frequency_cm-1": 23, "speed_km_per_s": 3.8, "lifetime_ps": 100, "percent_of_heat": 2.8}, {"branch": 2, "at": "q = (0, 1/11, 1/11)", "equivalent_wavevectors": 4, "frequency_cm-1": 18, "speed_km_per_s": 2.7, "lifetime_ps": 120, "percent_of_heat": 2.7}, {"branch": 3, "at": "q = (0, 1/11, 1/11)", "equivalent_wavevectors": 4, "frequency_cm-1": 36, "speed_km_per_s": 4.3, "lifetime_ps": 44, "percent_of_heat": 2.5}, {"branch": 3, "at": "q = (1/5, 1/11, −1/11)", "equivalent_wavevectors": 4, "frequency_cm-1": 37, "speed_km_per_s": 4.1, "lifetime_ps": 45, "percent_of_heat": 2.4}], "heat_capacity_weighted_anharmonic_linewidth_percent_of_frequency": 2.7, "cubic_forces_at_classical_thermal_displacements_percent_of_harmonic": 21, "four_phonon_percent_of_heat_carrying_phonons_scattering": 14, "tunnelling_percent_of_conductivity": 2}, "ground_state": {"method": "r²SCAN", "program": "dft", "energy_above_hull_meV_per_atom": 58, "magnetic_order": "none"}, "notes_on_the_results": {"notes": ["The direction of the lowest principal value lies 9° from the normal to b and c.", "The conductivity would be 17% higher without four-phonon scattering, and unchanged in the relaxation-time approximation.", "Our own correction for the longest sound waves, which phono3py's mesh samples poorly, gives 18% of the conductivity.", "Tunnelling isn't calculated again for the mean values without four-phonon scattering, with one isotope of each element and in grains, but is held at 0.07 W/(m K).", "By the fitted force constants, the lowest optical mode at Γ is 53 cm⁻¹, with 36% of its kinetic energy on Cd, 33% on Te and 26% on Cu; and the lowest mode of the waves that double the cell, at q = (1, 0, 1/2), is 44 cm⁻¹, with 53% of its kinetic energy on Cd and 33% on Te.", "A separate calculation of its harmonic spectrum, by frozen waves, found no imaginary mode at its own wavevectors."]}, "run_times": {"this_property": ["Drawing of randomly displaced supercells: 2 s on 4 vCPUs (AMD EPYC).", "r²SCAN single point, 100 runs: from 10 s (32 atoms, 12 k-points) to 23 s (40 atoms, 12 k-points) on 16 vCPUs (AMD EPYC), summing to 25 min.", "r²SCAN single point, 82 runs: from 17 s (24 atoms, 9 k-points) to 54 s (24 atoms, 18 k-points) on 4 vCPUs (AMD EPYC), summing to 42 min.", "r²SCAN DFPT permittivity and Born charges with their ground state (8 atoms, 135 k-points, 476-point k-mesh for the density and further k-points of its own for the field's response): 1.8 min on 16 vCPUs (AMD EPYC).", "phono3py and FourPhonon, phonon Boltzmann transport with three-phonon scattering and randomly sampled four-phonon processes, after a fit of force constants to given forces (8 atoms, 1,210 three-phonon q-points): 3.9 min on 16 vCPUs (AMD EPYC).", "Together these used 11 vCPU-hours."]}}